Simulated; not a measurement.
{"formula": "La2ZnPtO6", "space_group": "P2_1/c", "property": "point defect", "of": {"defect": "N on O's site", "site": ["O", "4e", 0.2553, 0.7037, 0.0464]}, "method": {"name": "HSE06 supercell at one k-point, with the atoms held where r²SCAN left them after a search in PBEsol, and corrected for its size", "program": "VASP 6.6.1, with our DFT code for the band gap and the permittivities, and pydefect 0.10.1 for the correction", "known_error": "Only two deep acceptors' levels were checked, which were 0.06 and 0.13 eV deeper than measured."}, "notes": ["Each charge's spin was chosen at a k-point that splits degenerate levels, and in PBEsol unless another came close there, so a higher one may be the true one. Only the nearest neighbours are listed, so longer bonds may be left out.", "In such a compound of Pt, HSE06's gap may be too wide as well as too narrow, and the levels' depths err with it.", "The remaining notes are on the crystal's structure and ground state.", "The gap of an oxide of Zn, Cd, In or tetravalent Sn in r²SCAN is often half the real one."], "structure": {"cell": {"a": 5.591, "b": 5.7, "c": 9.703, "beta": 125.19}, "sites": [["La", "4e", 0.2607, 0.0494, 0.7495], ["Zn", "2a", 0, 0, 0], ["Pt", "2d", 0.5, 0, 0.5], ["O", "4e", 0.1648, 0.0213, 0.2525], ["O", "4e", 0.2553, 0.7037, 0.0464], ["O", "4e", 0.3462, 0.2106, 0.0475]], "relaxed_in": "r²SCAN", "starting_structure": "a calculated one from the Open Quantum Materials Database"}, "values": {"host_band_gap_eV": 3.35, "stable_charges": [1, 0, -1], "transition_levels": [{"charges": "+1/0", "above_valence_band_eV": 0.88, "below_conduction_band_eV": 2.47}, {"charges": "0/-1", "above_valence_band_eV": 1.56, "below_conduction_band_eV": 1.79}]}, "ground_state": {"method": "r²SCAN", "program": "our DFT code", "energy_above_hull_meV_per_atom": 0, "magnetic_order": "none"}, "notes_on_the_results": {"notes": ["Charges from +1 to −1 were calculated, in a supercell of 80 atoms whose images lie 11.2 Å apart. There, at one mean-value k-point, away from Γ, VASP relaxed eleven defect structures with PBEsol, and then, with r²SCAN, the best at each charge that the defect held. A relaxation stops, often at its first step in the second functional, once it is predicted to gain under 4 meV more in the first or 8 meV in the second, and that gain is counted. One that runs out of steps may have up to 50 meV left. The size correction (after Kumagai and Oba) uses a static permittivity of 20 to 21 by axis. Of three sites it is on the one that is lowest at a charge of −1, by 0.02 and 0.04 eV in PBEsol. Its other charges were started only there, and on another site its levels may differ.", "VASP then ran HSE06 on three of the defect's structures and on the perfect cell, with the atoms held. Those are the states that were stable in r²SCAN or might become so, and the hybrid hasn't tested any other charge. The valence-band top is the perfect cell's highest level, moved by r²SCAN's step from its k-point to the true top, and the gap of 3.3 eV is HSE06's by our DFT code. These values leave out spin–orbit coupling, which narrows the ground state's gap by 0.10 eV.", "As the Fermi level rises through the gap, the defect's charge goes from +1 to 0, then −1. (+1/0) lies 0.88 eV above the valence-band top and 2.47 eV below the conduction-band bottom. (0/−1) lies 1.56 eV above the valence-band top and 1.79 eV below the conduction-band bottom.", "Counting from the valence-band top, the study from r²SCAN's energies, in the same gap, has (+1/0) at 1.13 eV; (0/−1) at 1.64 eV.", "At a charge of −1, it has 1 Zn at 1.99 Å, 1 Pt at 2.04 Å and 3 La at 2.37 to 2.70 Å, where O had 1 Pt at 2.03 Å, 1 Zn at 2.09 Å and 3 La at 2.43 to 2.79 Å. At a charge of 0, with one unpaired electron and 65% of the atoms' spin on one N, it has 1 Pt at 1.96 Å, 1 Zn at 2.06 Å and 3 La at 2.52 to 2.84 Å, where O had 1 Pt at 2.03 Å, 1 Zn at 2.09 Å and 3 La at 2.43 to 2.79 Å. At a charge of +1, with two unpaired electrons and 83% of the atoms' spin on one N and one Pt, it has 1 Pt at 1.87 Å, 1 Zn at 2.13 Å and 3 La at 2.63 to 2.85 Å, where O had 1 Pt at 2.03 Å, 1 Zn at 2.09 Å and 3 La at 2.43 to 2.79 Å."]}, "run_times": {"this_property": ["Our DFT code, r²SCAN single point (20 atoms, 36 k-points): 14 s on 4 vCPUs (AMD EPYC).", "Our DFT code, HSE06 single point (20 atoms, 32 k-points): 90 s on 16 vCPUs (AMD EPYC).", "Our DFT code, r²SCAN single point with band energies (20 atoms, 72 k-points, bands at 4 k-points): 20 s on 4 vCPUs (AMD EPYC).", "Our DFT code, r²SCAN DFPT Γ-point phonons, permittivity and Born charges with their ground state (20 atoms, 75 k-points, further k-points of its own for the field's response): 84 s on 16 vCPUs (AMD EPYC).", "pydefect, finite-size charge corrections, 13 runs: 2 to 4 s each on 4 vCPUs, summing to 34 s.", "Its runs, timed or not, include those on the perfect crystal, and the semilocal search for the defect's structures."]}}